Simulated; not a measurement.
{"formula": "Ba3Ru2O7", "space_group": "I4/mmm", "property": "magnetocrystalline anisotropy and orbital moments", "method": {"name": "r²SCAN with spin–orbit coupling, by second variation with a local stand-in for r²SCAN's exchange–correlation kernel in the spins' response", "program": "dft", "known_error": "On 20 ferromagnetic metals in our tests, given their measured structures and orders, it had the measured easy direction for 15 and the anisotropy constant within a factor of two for 10, but another order can reverse its sign."}, "notes": ["These values belong to the calculated collinear order, which may well not be the real one, and another order would have others.", "The finest k-mesh has 1,944 points, with 102 empty bands and a smearing of 0.1 eV.", "An element's sites are numbered as they come in the structure.", "The remaining notes are on the crystal's structure and ground state.", "Without a U, r²SCAN can turn an insulating oxide or halide with moments into a metal.", "r²SCAN can give a metal moments that are too large, or that the real one lacks, and can choose the wrong order."], "caution": "The crystal's structure or ground state is in some doubt; see the notes after the results.", "values": {"anisotropy_constant_MJ_per_m3": null}, "structure": {"cell": {"a": 4.032, "c": 21.226}, "sites": [["Ba", "2a", 0, 0, 0], ["Ba", "4e", 0, 0, 0.1833], ["Ru", "4e", 0, 0, 0.4051], ["O", "2b", 0, 0, 0.5], ["O", "4e", 0, 0, 0.3112], ["O", "8g", 0, 0.5, 0.095]], "relaxed_in": "r²SCAN", "starting_structure": "a calculated one, made by putting other elements into a structure from the Materials Project or the Crystallography Open Database and relaxing it with the learned potential PET-OMat"}, "ground_state": {"method": "r²SCAN", "program": "dft", "energy_above_hull_meV_per_atom": 10, "magnetic_order": "ferromagnetic", "kind_of_order_is_decided_in_this_method": false}, "notes_on_the_results": {"notes": ["None of the figures below is given as a value, since it is an oxide or a halide that comes out as a metal, which is often false and then spoils the anisotropy.", "Spin–orbit coupling is added to the collinear state by second variation. In r²SCAN the spin moments within atomic spheres are Ru 1.18, O1 0.26, O2 0.08, O3 0.17 μB. The net spin moment gives μ₀M = 0.29 T.", "The spins come out lying in the plane at right angles to c. Along c they cost 0.92 meV per magnetic atom more, so K = −1.70 MJ/m³, to within about 0.21 from the k-points and their smearing.", "Orbital moments within atomic spheres, in second variation, with the spins along c and then along a, and positive where parallel to the atom's spin: Ru 0.017 and 0.021; O1 −0.003 and 0.009; O2 0.000 and 0.004; O3 0.006 and 0.004 μB.", "The remaining notes are on the crystal's structure and ground state.", "The magnetic order is undecided, since the lowest states are too close to rank with confidence.", "The ground state leaves out spin–orbit coupling, which is strong on Ru, and can change or remove the moments, and with them the order and any gap."]}, "run_times": {"this_property": ["r²SCAN single point with force-theorem magnetic anisotropy, 2 runs (12 atoms, 243 k-points, spin-polarised): 20 s and 44 s (1,944-point k-mesh for the non-self-consistent bands) on 16 vCPUs (AMD EPYC).", "pymatgen, Ewald sums of magnetic dipoles: 1 s on 4 vCPUs (AMD EPYC).", "Together these used 17 vCPU-minutes."]}}